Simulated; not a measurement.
{"formula": "BaMnSnSe4", "space_group": "Fdd2", "property": "Bader charges", "method": {"name": "r²SCAN+rVV10, with Bader's analysis of the density", "program": "our DFT code", "known_error": "In our tests on over 100 crystals, our DFT code's and VASP's mean charges of an element differed by 0.01 e in the median, and by about 0.3 e at most, in perchlorates, where our DFT code's match a calculation with all the electrons."}, "notes": ["Sites are numbered by element in the order of the structure's list, and are given only where an element's atoms differ by 0.05 e or more.", "A Bader charge is not an oxidation state: in a salt it's usually smaller, and in an alloy it also counts how the atoms share the space.", "Our own script averages the atoms' charges, and gives any maximum of the density on a bond between two like atoms of a non-metal or metalloid to those atoms.", "The values leave out spin–orbit coupling.", "The remaining notes are on the crystal's structure and ground state.", "Without a U, the gap in r²SCAN+rVV10 of a compound with moments on an open d shell can be several times too narrow.", "r²SCAN+rVV10 can choose the wrong magnetic order, or give one to a crystal that really has none."], "values": {"mean_charges_e": {"Ba": 1.5, "Mn": 1.12, "Sn": 1.28, "Se": -0.97}, "charges_of_unlike_sites_e": {"Se1": -0.97, "Se2": -1.01, "Se3": -0.99, "Se4": -0.95, "Se5": -0.97, "Se6": -0.97, "Se7": -0.97, "Se8": -0.97}, "mean_basin_volumes_Å3": {"Ba": 27.7, "Mn": 15.4, "Sn": 20.6, "Se": 36.5}}, "structure": {"cell": {"a": 22.345, "b": 22.747, "c": 13.416}, "sites": [["Ba", "8a", 0, 0, 0], ["Ba", "8a", 0, 0, 0.4985], ["Ba", "16b", 0.0009, 0.2479, 0.9989], ["Mn", "16b", 0.0732, 0.3743, 0.288], ["Mn", "16b", 0.1126, 0.3762, 0.7525], ["Sn", "16b", 0.0692, 0.1252, 0.2073], ["Sn", "16b", 0.1148, 0.1246, 0.7487], ["Se", "16b", 0.0301, 0.1236, 0.8723], ["Se", "16b", 0.033, 0.3756, 0.6219], ["Se", "16b", 0.0418, 0.3743, 0.1086], ["Se", "16b", 0.044, 0.1264, 0.3902], ["Se", "16b", 0.1234, 0.2108, 0.6283], ["Se", "16b", 0.1238, 0.0388, 0.1286], ["Se", "16b", 0.1244, 0.0401, 0.625], ["Se", "16b", 0.1243, 0.2105, 0.126]], "relaxed_in": "r²SCAN+rVV10", "starting_structure": "a measured one from the Crystallography Open Database"}, "ground_state": {"method": "r²SCAN+rVV10", "program": "our DFT code", "energy_above_hull_meV_per_atom": 0, "magnetic_order": "antiferromagnetic"}, "run_times": {"this_property": ["Our DFT code, r²SCAN+rVV10 single point with Bader charges (56 atoms, 3×3×3 k-mesh, spin-polarised): 14 min on 16 vCPUs (AMD EPYC)."]}}